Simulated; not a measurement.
{"formula": "CdP2O6", "space_group": "Pbca", "property": "relaxed structure and formation energy", "method": {"name": "r²SCAN", "program": "dft", "known_error": "On oxides and halides in our tests, it missed measured formation enthalpies by 0.07 eV per atom and volumes by 1% on average. Its competing phases and elements may have used any of our builds. Put on one zero, their energies agreed within 0.13 meV per atom in nine of ten, but about one magnetic run in fifty ended in another state."}, "notes": ["A learned potential took the relaxation's first steps, and DFT finished it. No distortion of lower symmetry was looked for, except any that an order of spins or orbitals brings, so the crystal may be unstable against one.", "The hull is built from a list of measured and predicted phases of these elements, in the same method. Most of those were relaxed by a learned potential and then loosely by DFT, which in a few left the potential's cell as it was.", "A label such as P1 counts that element's sites, in the structure's order.", "The formation energy is relative to hcp Cd, black P (measured enthalpies usually start from red P or else from white P, which lies higher) and O₂ molecules.", "The gap in r²SCAN is typically 20 to 30% too narrow, by our tests."], "values": {"formation_energy_eV_per_atom": -2.176, "energy_above_hull_meV_per_atom": 0, "cohesive_energy_eV_per_atom": 4.94, "band_gap_eV": 4.85, "gap_is_direct": true, "least_direct_gap_eV": 4.85, "density_g_per_cm3": 3.86, "volume_Å3_per_atom": 12.91, "magnetic_order": "none", "dimensions_of_bonding": 3, "is_polar": false, "nearest_neighbours_Å": {"P–O": 1.48, "Cd–O": 2.18}, "neighbours": {"Cd": "6 O at 2.18 to 2.44 Å", "P1 and P2": "4 O at 1.48 to 1.60 Å", "O1 and O2": "1 P at 1.48 Å and 1 Cd at 2.18 to 2.22 Å (P–O–Cd 131 to 138°)", "O3 and O6": "1 P at 1.50 Å and 2 Cd at 2.28 to 2.44 Å", "O4 and O5": "2 P at 1.60 Å (128 to 133° apart)"}, "shortest_distances_of_other_pairs_Å": {"Cd–Cd": 3.72}, "lowest_mixture_of_other_formulas": [{"formula": "Cd2P6O17", "space_group": "P2_1/c", "share_of_atoms": 0.694, "formation_energy_eV_per_atom": -2.164, "structure_is_from": "the Materials Project"}, {"formula": "Cd2P2O7", "space_group": "P-1", "share_of_atoms": 0.306, "formation_energy_eV_per_atom": -2.128, "structure_is_from": "the Materials Project"}], "energy_above_that_mixture_meV_per_atom": -23}, "measured": ["Measured on Cd(PO3)2 (orthorhombic, P212121): density 3.88 g/cm³ (X-ray diffraction).", "Measured: volume 12.86 Å³/atom (diffraction)."], "structure": {"cell": {"a": 7.043, "b": 9.642, "c": 13.689}, "sites": [["Cd", "8c", 0.0515, 0.008, 0.2063], ["P", "8c", 0.0838, 0.6988, 0.097], ["P", "8c", 0.1855, 0.7107, 0.8938], ["O", "8c", 0.0157, 0.7039, 0.3722], ["O", "8c", 0.1375, 0.6529, 0.6032], ["O", "8c", 0.1405, 0.598, 0.1757], ["O", "8c", 0.1422, 0.1845, 0.4121], ["O", "8c", 0.1584, 0.6341, 0.9968], ["O", "8c", 0.2439, 0.6002, 0.8223]], "relaxed_in": "r²SCAN", "before_relaxation": {"source": "a calculated one from the Materials Project", "space_group": "Pbca", "cell": {"a": 7.028, "b": 9.651, "c": 13.688}, "sites": [["Cd", "8c", 0.0508, 0.0076, 0.2061], ["P", "8c", 0.0843, 0.6987, 0.097], ["P", "8c", 0.1854, 0.7108, 0.894], ["O", "8c", 0.016, 0.7038, 0.3726], ["O", "8c", 0.139, 0.6536, 0.6032], ["O", "8c", 0.1404, 0.5981, 0.1754], ["O", "8c", 0.1417, 0.1857, 0.4121], ["O", "8c", 0.1582, 0.6347, 0.9968], ["O", "8c", 0.2431, 0.6005, 0.8227]]}}, "notes_on_the_results": {"notes": ["Through its 6 O, Cd shares edges with 2 Cd, and corners with 6 P. Through its 4 O, each P shares corners with 3 Cd and 2 P (P–O–P 128 to 133°).", "Another structure of this formula, in space group C2/c, lies 7 meV per atom above the crystal.", "The relaxed crystal is itself among the listed phases, one from the Materials Project, and the Materials Project or the COD lists a sample in its space group.", "No moments survive from a start with parallel spins.", "The band gap is direct, at Γ."]}, "run_times": {"relaxation_and_ground_state": ["The learned potential PET-MAD, first guess at the structure, which DFT may not use (72 atoms): 27 s on 4 vCPUs (Intel Xeon).", "r²SCAN single point, 2 runs (72 atoms): 15 s (12 k-points, spin-polarised) and 19 s (48 k-points) on 16 vCPUs.", "r²SCAN relaxation (72 atoms, 12 k-points, 6 steps): 34 s on 16 vCPUs (Intel Xeon).", "r²SCAN single point with band energies, 2 runs (72 atoms, 12 k-points): 30 s (bands at 5 k-points) and 59 s (bands at 56 k-points) on 16 vCPUs (Intel Xeon).", "Together these used 44 vCPU-minutes."]}}